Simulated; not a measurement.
{"formula": "CuGa2O(SeO3)3", "space_group": "Pmna", "property": "electric field gradients and quadrupole couplings", "method": {"name": "r²SCAN+U (U = 3 eV on Cu)", "program": "dft", "known_error": "In our tests on 74 crystals, none a known magnet or with a U, 83 quadrupole couplings lay typically 10% from the measured ones, but small ones can be far off, and in four salts with nearly degenerate d orbitals Fe's Mössbauer splittings were mostly 1.6 to 3 times too large."}, "notes": ["The gradients are for atoms at rest. Vzz is the tensor's principal value of largest size. A coupling is the size of eQVzz/h, for the isotope's tabulated quadrupole moment Q (Stone, IAEA, INDC(NDS)-0833, 2021). A site's number counts its element's sites in the structure's order.", "The gradients are those of the magnetic state, whose order, uneven filling of the orbitals or slight distortion can give a site a gradient or an asymmetry that the structure's symmetry forbids. Where it makes a site's atoms differ, the largest is given. An NQR line leaves out the hyperfine field of that order, which would split it.", "The remaining notes are on the crystal's structure and ground state.", "In our tests on ten oxides and oxychlorides of divalent Cu, the gap in r²SCAN with a U missed measured ones by 0.4 eV on average, and was from 1.0 too narrow to 0.4 too wide.", "r²SCAN+U can choose the wrong magnetic order, or give one to a crystal that really has none."], "caution": "Some of these results are doubtful; see the notes after them.", "values": {"sites": {"Cu": {"Vzz_1e21_V_per_m2": 21.0, "asymmetry": 0.26, "Vzz_axis": "towards a neighbouring O", "isotope": "63Cu", "quadrupole_coupling_size_MHz": 112, "highest_NQR_line_MHz": 56.6}, "Ga1": {"Vzz_1e21_V_per_m2": -9.53, "asymmetry": 0.14, "isotope": "69Ga", "quadrupole_coupling_size_MHz": 39.4, "highest_NQR_line_MHz": 19.8}, "Ga2": {"Vzz_1e21_V_per_m2": -9.4, "asymmetry": 0.44, "isotope": "69Ga", "quadrupole_coupling_size_MHz": 38.9, "highest_NQR_line_MHz": 20.1}, "Se1": {"Vzz_1e21_V_per_m2": -38.6, "asymmetry": 0.14}, "Se2": {"Vzz_1e21_V_per_m2": -38.3, "asymmetry": 0.12}, "Se3": {"Vzz_1e21_V_per_m2": -36.6, "asymmetry": 0.13}, "O1": {"Vzz_1e21_V_per_m2": 13.0, "asymmetry": 0.46, "isotope": "17O", "quadrupole_coupling_size_MHz": 8.08, "highest_NQR_line_MHz": 2.33}, "O2": {"Vzz_1e21_V_per_m2": -10.4, "asymmetry": 0.18, "isotope": "17O", "quadrupole_coupling_size_MHz": 6.42, "highest_NQR_line_MHz": 1.91}, "O3": {"Vzz_1e21_V_per_m2": 13.0, "asymmetry": 0.39, "isotope": "17O", "quadrupole_coupling_size_MHz": 8.06, "highest_NQR_line_MHz": 2.35}, "O4": {"Vzz_1e21_V_per_m2": 13.0, "asymmetry": 0.84, "isotope": "17O", "quadrupole_coupling_size_MHz": 8.04, "highest_NQR_line_MHz": 2.18}, "O5": {"Vzz_1e21_V_per_m2": 14.5, "asymmetry": 0.31, "isotope": "17O", "quadrupole_coupling_size_MHz": 8.97, "highest_NQR_line_MHz": 2.64}, "O6": {"Vzz_1e21_V_per_m2": 14.1, "asymmetry": 0.36, "isotope": "17O", "quadrupole_coupling_size_MHz": 8.71, "highest_NQR_line_MHz": 2.55}, "O7": {"Vzz_1e21_V_per_m2": 14.4, "asymmetry": 0.22, "isotope": "17O", "quadrupole_coupling_size_MHz": 8.92, "highest_NQR_line_MHz": 2.65}}}, "structure": {"cell": {"a": 6.598, "b": 9.751, "c": 13.107}, "sites": [["Cu", "4g", 0.25, 0.1676, 0.25], ["Ga", "4g", 0.25, 0.7213, 0.25], ["Ga", "4h", 0, 0.5061, 0.1241], ["Se", "4h", 0, 0.0514, 0.6207], ["Se", "4h", 0, 0.1955, 0.0313], ["Se", "4h", 0, 0.4231, 0.3678], ["O", "4h", 0, 0.0479, 0.2705], ["O", "4h", 0, 0.3339, 0.7967], ["O", "4h", 0, 0.3683, 0.2417], ["O", "4h", 0, 0.3757, 0.0155], ["O", "8i", 0.1979, 0.4641, 0.6318], ["O", "8i", 0.2013, 0.156, 0.6411], ["O", "8i", 0.2076, 0.1777, 0.106]], "relaxed_in": "r²SCAN+U (U = 3 eV on Cu)", "starting_structure": "a calculated one from the Materials Project"}, "ground_state": {"method": "r²SCAN+U", "program": "dft", "energy_above_hull_meV_per_atom": 10, "magnetic_order": "antiferromagnetic", "kind_of_order_is_decided_in_this_method": false}, "notes_on_the_results": {"notes": ["By Löwdin's projections, Cu's d orbitals hold 9.24 electrons, and dxy + dx²−y² − (dxz + dyz)/2 − dz² is +0.70, with z along the axis of Vzz. These counts move charge from anions to cations, so they compare only between sites with like neighbours, and to about 0.03 electron. A positive imbalance makes Vzz more positive, but uneven p orbitals, which aren't counted, often outweigh it.", "Where the asymmetry is near 1, Vzz's sign and axis say little.", "The remaining notes are on the crystal's structure and ground state.", "The magnetic order is undecided, since the lowest states are too close to rank with confidence.", "The gap depends on the order: in r²SCAN+U and on the same k-points, another state, with a net moment of 1.0 μB per formula unit, has a gap that is 0.06 eV narrower.", "The electrons with a U may settle in several states, and this is the lowest that a search found in this cell."]}, "run_times": {"this_property": ["r²SCAN+U single point with electric field gradients (64 atoms, 48 k-points, spin-polarised): 4.7 min on 16 vCPUs (AMD EPYC).", "r²SCAN+U single point (64 atoms, 48 k-points, spin-polarised): 4.9 min on 16 vCPUs (AMD EPYC).", "Together these used 2.5 vCPU-hours."]}}